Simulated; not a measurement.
{"formula": "VNiZn", "space_group": "Pmmn", "property": "relaxed structure and formation energy", "method": {"name": "r²SCAN", "program": "dft", "known_error": "On magnetic metals in our tests, it missed measured formation enthalpies by 0.08 eV per atom and volumes by 2% on average. Its competing phases and elements may have used any of our builds. Put on one zero, their energies agreed within 0.13 meV per atom in nine of ten, but about one magnetic run in fifty ended in another state."}, "notes": ["A learned potential took the relaxation's first steps, and DFT finished it. No distortion of lower symmetry was looked for, except any that an order of spins or orbitals brings, so the crystal may be unstable against one.", "The hull is built from a list of measured and predicted phases of these elements, in the same method. Most of those were relaxed by a learned potential and then loosely by DFT, which in a few left the potential's cell as it was.", "In our tests the cohesive energies of 22 transition metals missed by 0.4 eV per atom on average, and a compound carries its elements' errors in proportion.", "The states at the Fermi level are averaged over about 0.1 eV.", "The formation energy is relative to bcc V, ferromagnetic fcc Ni and hcp Zn.", "Our list of phases has no other structure of this formula, so none was compared."], "caution": "Some of these results are doubtful; see the notes after them.", "values": {"formation_energy_eV_per_atom": -0.15, "energy_above_hull_meV_per_atom": 55, "cohesive_energy_eV_per_atom": 3.75, "band_gap_eV": 0.0, "states_at_fermi_level_per_eV_per_atom": 0.63, "unenhanced_sommerfeld_coefficient_mJ_per_K2_per_mol_of_atoms": 1.49, "density_g_per_cm3": 7.83, "volume_Å3_per_atom": 12.36, "magnetic_order": "antiferromagnetic", "kind_of_order_is_decided_in_this_method": false, "net_moment_μB_per_formula_unit": 0.0, "dimensions_of_bonding": 3, "is_polar": false, "nearest_neighbours_Å": {"V–Ni": 2.49, "Ni–Zn": 2.51}, "neighbours": {"V": "5 Ni (4 at 2.49 and 1 at 2.86 Å), 8 V (4 at 2.58, 2 at 2.82 and 2 at 3.09 Å) and 1 Zn at 2.73 Å", "Ni": "5 V (4 at 2.49 and 1 at 2.86 Å), 5 Zn (4 at 2.51 and 1 at 2.93 Å) and 2 Ni at 2.82 Å", "Zn": "5 Ni (4 at 2.51 and 1 at 2.93 Å), 6 Zn (4 at 2.60 and 2 at 2.82 Å) and 1 V at 2.73 Å"}, "lowest_mixture_of_other_formulas": [{"formula": "V3Ni", "space_group": "Pm-3n", "share_of_atoms": 0.444, "formation_energy_eV_per_atom": -0.17, "structure_is_from": "the Materials Project"}, {"formula": "NiZn", "space_group": "P4/mmm", "share_of_atoms": 0.348, "formation_energy_eV_per_atom": -0.254, "structure_is_from": "the Materials Project"}, {"formula": "Ni16Zn53", "space_group": "Cmce", "share_of_atoms": 0.207, "formation_energy_eV_per_atom": -0.201, "structure_is_from": "the Materials Project"}], "energy_above_that_mixture_meV_per_atom": 55}, "structure": {"origin_choice": 2, "cell": {"a": 2.817, "b": 3.09, "c": 8.523}, "sites": [["V", "2a", 0.25, 0.25, 0.0887], ["Ni", "2a", 0.25, 0.25, 0.7537], ["Zn", "2a", 0.25, 0.25, 0.4096]], "relaxed_in": "r²SCAN", "before_relaxation": {"source": "a calculated one from the Alexandria database", "space_group": "P4/nmm", "origin_choice": 2, "cell": {"a": 2.981, "c": 8.641}, "sites": [["V", "2c", 0.25, 0.25, 0.0856], ["Ni", "2c", 0.25, 0.25, 0.7564], ["Zn", "2c", 0.25, 0.25, 0.4082]]}}, "notes_on_the_results": {"notes": ["The crystal's relaxation began in space group P4/nmm with 6 atoms in the primitive cell, and didn't keep that symmetry.", "The magnetic order is undecided, since the lowest states are too close to rank with confidence. DFT often gives a metal weak moments that the real one lacks, so this one's may not be real.", "The pattern of the opposed spins is in doubt, since the order that was lowest in rougher runs seems to lack a change of structure by which the ground state gained.", "Against the structure on which the magnetic orders were first compared, the lowest one's relaxation strains the crystal by up to 4.8%."]}, "run_times": {"relaxation_and_ground_state": ["The learned potential PET-OMat, first guess at the structure, which DFT may not use (6 atoms): 10 s on 4 vCPUs (AMD EPYC).", "r²SCAN single point, 9 runs: from 8 s (6 atoms, 432 k-points, light settings) to 50 s (6 atoms, 1,144 k-points, spin-polarised) on 4 vCPUs, summing to 3.0 min.", "r²SCAN single point, 8 runs (12 atoms, spin-polarised): from 9 s (216 k-points, light settings) to 23 s (576 k-points) on 16 vCPUs (AMD EPYC), summing to 1.8 min.", "r²SCAN relaxation, 6 runs (spin-polarised): from 11 s (6 atoms, 486 k-points, 6 steps) to 86 s (12 atoms, 576 k-points, 6 steps) on 16 vCPUs (AMD EPYC), summing to 3.9 min.", "r²SCAN relaxation (6 atoms, 486 k-points, spin-polarised, 6 steps): 47 s on 4 vCPUs (AMD EPYC).", "r²SCAN single point, 2 runs (12 atoms, spin-polarised, light settings): 34 s (200 k-points) and 92 s (216 k-points) on 4 vCPUs (AMD EPYC).", "r²SCAN single point with band energies (6 atoms, 1,144 k-points, bands at 489 k-points, spin-polarised): 19 s on 16 vCPUs (AMD EPYC).", "Together these used 2.0 vCPU-hours."]}}